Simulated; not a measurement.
{"formula": "P2N6H10S", "space_group": "P2_1/c", "property": "point defect", "of": {"defect": "Cl on S's site"}, "method": {"name": "r²SCAN+rVV10 supercell at one k-point, searched from several starting structures in PBEsol, corrected for its size, and set against HSE06's band edges", "program": "VASP 6.6.1, with our DFT code for the band edges and the permittivity, and pydefect 0.10.1 for the correction"}, "notes": ["Charges from +1 to −1 were calculated, in a supercell of 152 atoms whose images lie 11.7 Å apart. There, at one mean-value k-point, away from Γ, VASP relaxed ten defect structures with PBEsol, and then, with r²SCAN+rVV10, the best at each charge that the defect held. A relaxation stops, often at its first step in the second functional, once it is predicted to gain under 4 meV more in the first or 8 meV in the second, and that gain is counted. One that runs out of steps may have up to 50 meV left. The size correction (after Kumagai and Oba) uses a static permittivity of 4.4 to 6.3 by axis.", "The remaining notes are on the crystal's structure and ground state.", "In a crystal of molecules, the gap in r²SCAN+rVV10 was typically 35 to 45% narrower than by G₀W₀ in our tests."], "caution": "Some of these results are doubtful; see the notes after them.", "values": {"host_band_gap_eV": 5.65, "stable_charges": [1, -1], "transition_levels": [{"charges": "+1/-1", "above_valence_band_eV": 2.66, "below_conduction_band_eV": 2.99}], "formation_energy_with_fermi_level_at_valence_band_top_eV": {"+1": -0.52, "0": 2.35, "-1": 4.79}, "formation_energy_with_fermi_level_in_mid_gap_eV": 1.97, "growth_for_these_energies": {"chemical_potentials_from_elements_at_0_K_eV": {"Cl": -2.6, "S": -0.88}, "in_equilibrium_with": ["elemental P", "solid P₃N₉H₁₂ from the Materials Project", "solid PN₃H₆S from the Materials Project", "solid NH₄Cl from the Materials Project", "solid (NH₄)₂S from OQMD"]}, "capture_of_a_carrier": {"charge_before": 0, "captures": "hole", "zero_phonon_line_eV": 2.86, "relaxation_energy_eV": 2.4, "mean_phonon_energy_meV": 54, "huang_rhys_factor": 44.7, "classical_barrier_to_nonradiative_capture_eV": 0.02, "emission_peak_if_radiative_eV": null, "emission_width_at_300_K_eV": null}}, "structure": {"cell": {"a": 9.954, "b": 7.555, "c": 9.862, "beta": 107.38}, "sites": [["P", "4e", 0.1345, 0.0851, 0.2152], ["P", "4e", 0.3074, 0.6985, 0.6583], ["N", "4e", 0.0125, 0.5631, 0.2424], ["N", "4e", 0.0803, 0.2203, 0.0761], ["N", "4e", 0.1689, 0.6159, 0.6813], ["N", "4e", 0.2995, 0.5895, 0.1267], ["N", "4e", 0.339, 0.6026, 0.523], ["N", "4e", 0.4389, 0.6881, 0.8076], ["H", "4e", -0.0053, 0.1758, -0.0031], ["H", "4e", 0.0186, 0.0389, 0.6769], ["H", "4e", 0.0581, 0.6766, 0.2208], ["H", "4e", 0.1569, 0.242, 0.5329], ["H", "4e", 0.2691, 0.542, 0.0261], ["H", "4e", 0.263, 0.5242, 0.4601], ["H", "4e", 0.2971, 0.4998, 0.2027], ["H", "4e", 0.3993, 0.6631, 0.4693], ["H", "4e", 0.4516, 0.5649, 0.8517], ["H", "4e", 0.4687, 0.2347, 0.7032], ["S", "4e", 0.2975, 0.2078, 0.3538]], "relaxed_in": "r²SCAN+rVV10", "starting_structure": "a calculated one from the Materials Project"}, "ground_state": {"method": "r²SCAN+rVV10", "program": "our DFT code", "energy_above_hull_meV_per_atom": 0, "magnetic_order": "none"}, "notes_on_the_results": {"notes": ["Aligned by the mean electrostatic potential, HSE06's valence-band top lies 0.50 eV below r²SCAN+rVV10's, and its conduction-band bottom 0.39 eV above r²SCAN+rVV10's, whose gap is 4.76 eV with the supercell's settings. Unless it is said below, a deep level stays put while those edges move, so its depth changes by that edge's shift.", "The level (+1/−1) takes more than one electron at once (negative U), and there the charge 0 lies 0.21 eV higher.", "At a charge of +1, it has 1 P at 2.09 Å, where S had 1 P at 2.01 Å. At a charge of −1, it has 9 H at 2.17 to 3.06 Å and 1 P at 3.10 Å, where S had 1 P at 2.01 Å and 2 H at 2.57 Å, and lies 0.8 Å off the site, and 2 H atoms have moved 0.8 to 0.9 Å off their sites.", "By these energies the crystal can't form from H₂ and N₂ at 1000 K and 1 bar (−0.71 eV for H and −1.03 eV for N), so the growth that needs the least of those gases is taken, whether or not it is the best.", "At a charge of 0 the defect can capture a hole from the valence-band top, which frees 2.86 eV. The atoms then move, by 6.3 amu^½ Å in mass-weighted distance, and give 2.40 eV to phonons, so the emission peaks at 0.47 eV. Of that relaxation, 0.24 eV is the correction for the cell's size, mostly for the ions' polarisation beyond it. The motion and its forces are only those within the cell. By the forces that set off that motion, the phonons' mean energy is 54 meV, and so the Huang–Rhys factor is 45. That makes the band 0.84 eV wide at half its height in the cold, and 0.96 eV at 300 K. The two states' parabolas cross 0.02 eV up, which is the classical barrier to capture without light. Any error in HSE06's gap passes into these energies. This capture is at the level (+1/0), 2.86 eV above the valence-band top and 2.79 eV below the conduction-band bottom. That isn't among the levels above, since the state at a charge of 0 misses being stable by 0.21 eV where it comes nearest. In that state, with one unpaired electron and 78% of the atoms' spin on one P, one Cl and one N, it has 6 H at 2.32 to 2.65 Å and 1 P at 2.77 Å, where S had 1 P at 2.01 Å and 3 H at 2.57 to 2.66 Å, and lies 0.6 Å off the site. Stiff modes rule the phonons' mean energy, so the Huang–Rhys factor is a lower bound. By these energies so much of what the capture frees goes to phonons that it would hardly give light, so its peak and width are only for information. The hole is taken from its band's edge, though by this method it first traps itself in this crystal, by 0.57 eV, which would lower the zero-phonon line by as much. In our tests in GaN, this method's emission peaks were 0.15 to 0.9 eV too low.", "With the Fermi level less than 0.52 eV above the valence-band top, or less than 0.86 eV below the conduction-band bottom, its energy is below zero, so it would form until it had pushed the Fermi level back.", "Only the nearest neighbours are listed, so longer bonds may be left out. HSE06 often makes so wide a gap too narrow, by a few tenths of an eV or, in the widest, by over 2 eV, so levels may lie further from one edge or both than is given, and one just inside the true gap may be missed. The edges' error also passes into the formation energies of charged states, and of those with a shallow or localised carrier."], "on_the_method": {"known_error": "Twenty donors' levels were 0.15 eV from measured ones on average, but the seven deeper than 0.1 eV were 0.4 off and the worst 1.4; formation energies were 0.5 eV off for Schottky and Frenkel pairs, nearly all in halides, and a like calculation of neutral oxygen vacancies was 0.8 eV off."}}, "run_times": {"this_property": ["Our DFT code, r²SCAN single point, 2 runs (76 atoms): 9 s (18 k-points) and 29 s (60 k-points) on 16 vCPUs (Intel Xeon).", "Our DFT code, r²SCAN single point with band energies, 3 runs (76 atoms): from 8 s (18 k-points, bands at 5 k-points) to 42 s (18 k-points, bands at 68 k-points) on 16 vCPUs, summing to 73 s.", "Our DFT code, HSE06 single point (76 atoms, 8 k-points): 89 s on 32 vCPUs (Intel Xeon).", "Our DFT code, r²SCAN DFPT Γ-point phonons, permittivity and Born charges with their ground state (76 atoms, 18 k-points, further k-points of its own for the field's response): 4.8 min on 16 vCPUs (Intel Xeon).", "pydefect, finite-size charge corrections, 15 runs: 2 s each on 4 vCPUs, summing to 30 s.", "Its runs, timed or not, include those on the perfect crystal, and any on an element, but not those behind its hull of competing phases."]}}